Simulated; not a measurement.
{"material": "Hf0.5Zr0.5O2 with Ce on 3.12% of the cation sites, stress-free", "wanted": "its permittivity, stiffness and piezoelectric constants", "series": ["Hf0.5Zr0.5O2 with 1 X on cation sites, in a cell of 32 formula units, stress-free: the element X changes", "Fluorite oxides with 1 Ce on cation sites, in a cell of 32 formula units, stress-free: the host changes", "Hf0.5Zr0.5O2 with n Ce on cation sites, in a cell of 32 formula units, stress-free: the number n changes"], "method": "Plane-wave PAW DFT in our DFT code, at 0 K, in a neutral periodic cell of 32 formula units, Zr16Hf15CeO64, with a smooth cutoff centred at 570 eV (510 in HSE06). Structures were searched with the learned potential PET-MAD, and relaxed on the forces of r²SCAN+rVV10. The cations are in one fixed quasi-random arrangement. The search for the tetragonal phase leans against forms in which Hf and Zr lose their eighth bond, so such a form can lie lower. The cell's edges are relaxed and its angles held, but for the monoclinic one. Values in r²SCAN, PBEsol, LDA and HSE06 are each relaxed again in that functional, on its own lattice. Gaps are between the last filled and the first empty level on four k-points that include Γ, after a search for lower electronic states. Optical permittivities and Born charges are by perturbation theory, on k-points that our DFT code refines. The ions' harmonic response, the stiffness and the Berry phases are by finite differences on the k-point (¼, ¼, ¼), and in HSE06 on those four points.", "definitions": "Permittivities are relative and at fixed strain, stiffnesses are at fixed field, and piezoelectric constants are the proper ones. All are those of one domain, with no part from moving walls, hopping defects or a change of phase. Axes 1, 2 and 3 are x, y and z, which lie along or near each cell's a, b and c. In the polar phase a is the long axis, and c points along the polarisation as counted from the fluorite structure. The tetragonal phase has a cell like the fluorite's, and its fourfold axis is that of its largest shift, which is usually a. d33f is along c, with the plane across it clamped. A mean is a third of the trace. The effective polar frequency is that at which one vibration with all the Born charges' strength would give the ions' part of the permittivity. The shifts are means along axis 3, for a field or a strain along it, and linearity is tested only there. Coordinations are Hoppe's effective ones.", "known_errors": ["Mean errors of r²SCAN+rVV10 against measurements at room temperature, with marks that were set beforehand: monoclinic and polar fluorites' static permittivity, 17% on 4 values (mark 25%); bulk yttria-stabilised zirconia's static permittivity, 21% on 4 values (mark 20%) and 44% on 1 change with doping, which misses; doped tetragonal and cubic films' static permittivity, 41% on 6 values (mark 25%), which misses; yttria-stabilised zirconia's optical permittivity, 9% on 1 value (mark 10%).", "For HfO2 and its alloys alone, the sizes were off by these amounts: static permittivity −31 to +145% (8 values).", "For ZrO2 and its alloys alone, the sizes were off by these amounts: static permittivity −11 to +27% (6 values); optical permittivity +9% (1 value).", "Laboratories differ by up to about half on these permittivities. Stiffnesses, piezoelectric constants, strained films and uncompensated vacancies weren't checked against measurements.", "Against denser k-meshes, in one or two doped cells, the semilocal permittivities, stiffnesses and e33 moved by 0.2% at most, and the shears' e by under 2%, but the one k-point splits tetragonal HfO2's two equal principal values by up to 6%.", "In 16 polar cells VASP, along our DFT code's patterns of shifts, differed on average by 2.9% in the ions' part of ε33, 3.7% in e33 and 0.6% in C33.", "In 3 doped hafnias, the standard deviation between two or three quasi-random arrangements was 0 to 2% in the monoclinic phase's mean static permittivity, 1 to 5% in the polar one's, 18 to 39% in the tetragonal one's and 7 to 43% in e33.", "In 5 doped zirconias, the standard deviation between two or three quasi-random arrangements was 0 to 1% in the monoclinic phase's mean static permittivity, 1 to 10% in the polar one's, 2 to 7% in the tetragonal one's and 3 to 32% in e33."], "doubts": ["Some of these results are doubtful; see the notes after them."], "phases": {"polar orthorhombic (Pca2₁)": {"mean_static_permittivity": {"r²SCAN+rVV10": 23.6, "r²SCAN": 24.4, "PBEsol": 25.0, "LDA": 23.5, "HSE06": 23.4}, "static_permittivity_11_22_33": {"r²SCAN+rVV10": [20.6, 25.4, 24.8], "r²SCAN": [21.1, 26.4, 25.6], "PBEsol": [21.8, 27.4, 25.7], "LDA": [20.7, 25.7, 24.1], "HSE06": [20.2, 25.2, 24.7]}, "mean_optical_permittivity": {"r²SCAN+rVV10": 4.97, "r²SCAN": 4.95, "PBEsol": 5.42, "LDA": 5.42, "HSE06": 4.59}, "e33_C_per_m2": {"r²SCAN+rVV10": -1.59, "r²SCAN": -1.43, "PBEsol": -1.5, "LDA": -1.69, "HSE06": -1.39}, "e31_C_per_m2": {"r²SCAN+rVV10": -1.61, "r²SCAN": -1.88, "PBEsol": -1.53, "LDA": -1.21, "HSE06": -1.93}, "e32_C_per_m2": {"r²SCAN+rVV10": -1.68, "r²SCAN": -1.68, "PBEsol": -1.6, "LDA": -1.54, "HSE06": -1.61}, "e15_C_per_m2": {"r²SCAN+rVV10": -0.23, "r²SCAN": -0.28, "PBEsol": -0.22, "LDA": -0.15, "HSE06": -0.3}, "e24_C_per_m2": {"r²SCAN+rVV10": 0.68, "r²SCAN": 0.68, "PBEsol": 0.73, "LDA": 0.75, "HSE06": 0.59}, "d33_pm_per_V": {"r²SCAN+rVV10": -2.6, "r²SCAN": -1.9, "PBEsol": -2.5, "LDA": -3.3, "HSE06": -1.8}, "d31_pm_per_V": {"r²SCAN+rVV10": -2.4, "r²SCAN": -3.7, "PBEsol": -2.3, "LDA": -0.9, "HSE06": -4.1}, "d32_pm_per_V": {"r²SCAN+rVV10": -2.4, "r²SCAN": -2.3, "PBEsol": -2.4, "LDA": -2.3, "HSE06": -2.0}, "d15_pm_per_V": {"r²SCAN+rVV10": -2.5, "r²SCAN": -3.3, "PBEsol": -2.6, "LDA": -1.6, "HSE06": -3.6}, "d24_pm_per_V": {"r²SCAN+rVV10": 7.5, "r²SCAN": 7.6, "PBEsol": 8.6, "LDA": 8.3, "HSE06": 6.3}, "d33f_pm_per_V": {"r²SCAN+rVV10": -4.15, "r²SCAN": -3.68, "PBEsol": -4.05, "LDA": -4.43, "HSE06": -3.46}, "C11_C22_C33_GPa": {"r²SCAN+rVV10": [387, 399, 385], "r²SCAN": [363, 398, 389], "PBEsol": [372, 384, 372], "LDA": [409, 403, 383], "HSE06": [360, 411, 402]}, "C23_C13_C12_GPa": {"r²SCAN+rVV10": [131, 116, 152], "r²SCAN": [130, 107, 141], "PBEsol": [129, 116, 149], "LDA": [138, 133, 169], "HSE06": [133, 105, 140]}, "C44_C55_C66_GPa": {"r²SCAN+rVV10": [92, 92, 130], "r²SCAN": [90, 86, 125], "PBEsol": [85, 86, 123], "LDA": [90, 95, 133], "HSE06": [93, 85, 125]}, "Hill_bulk_and_shear_moduli_GPa": {"r²SCAN+rVV10": [219, 112], "r²SCAN": [212, 109], "PBEsol": [213, 106], "LDA": [230, 112], "HSE06": [214, 111]}, "gap_eV": {"r²SCAN+rVV10": 2.42, "r²SCAN": 2.37, "PBEsol": 2.13, "LDA": 2.19, "HSE06": 4.15}, "lattice_constants_A": {"r²SCAN+rVV10": [5.261, 5.054, 5.078], "r²SCAN": [5.277, 5.065, 5.093], "PBEsol": [5.252, 5.049, 5.071], "LDA": [5.206, 5.012, 5.029], "HSE06": [5.266, 5.059, 5.086]}, "what_explains_them_in_r²SCAN+rVV10": {"volume_per_cation_site_A3": 33.75, "density_g_per_cm3": 8.15, "by_element": {"Ce": {"coordination": 6.7, "bond_A": 2.259, "bader_charge_e": 2.41, "mean_born_charge_e": 5.5, "shift_against_O_pm_per_MV_per_cm": 1.07, "shift_against_O_pm_per_percent_of_strain": -1.87}, "Hf": {"coordination": 6.8, "bond_A": 2.135, "bader_charge_e": 2.73, "mean_born_charge_e": 5.27, "shift_against_O_pm_per_MV_per_cm": 0.77, "shift_against_O_pm_per_percent_of_strain": -1.11}, "Zr": {"coordination": 6.8, "bond_A": 2.146, "bader_charge_e": 2.69, "mean_born_charge_e": 5.35, "shift_against_O_pm_per_MV_per_cm": 0.81, "shift_against_O_pm_per_percent_of_strain": -1.15}, "O": {"coordination": 3.4, "bond_A": 2.142, "bader_charge_e": -1.35, "mean_born_charge_e": -2.66}}, "largest_shear_stress_that_the_held_shape_leaves_GPa": 0.3, "anions'_mean_polar_shift_A": 0.284, "effective_polar_frequency_per_cm": 305, "ions'_part_of_the_permittivity_33": {"linear": 19.9, "between fields of ±1 MV/cm": 19.9}, "with_the_ions_clamped": {"e33_C_per_m2": 0.64, "C33_GPa": 434}, "ions'_part_of_e33_C_per_m2": {"linear": -2.23, "between strains of ±0.5%": -2.24}}}, "tetragonal (P4₂/nmc)": {"mean_static_permittivity": {"r²SCAN+rVV10": 59.2, "r²SCAN": 76.9, "PBEsol": 61.8, "LDA": 45.1, "HSE06": 62.8}, "static_permittivity's_principal_values": {"r²SCAN+rVV10": [18.3, 77.0, 82.2], "r²SCAN": [18.2, 101.3, 111.1], "PBEsol": [19.6, 80.1, 85.7], "LDA": [20.0, 56.2, 59.2], "HSE06": [18.4, 83.6, 86.5]}, "mean_optical_permittivity": {"r²SCAN+rVV10": 5.01, "r²SCAN": 4.98, "PBEsol": 5.48, "LDA": 5.5, "HSE06": 4.64}, "Hill_bulk_and_shear_moduli_GPa": {"r²SCAN+rVV10": [200, 75]}, "gap_eV": {"r²SCAN+rVV10": 2.8, "r²SCAN": 2.74, "PBEsol": 2.5, "LDA": 2.57, "HSE06": 4.44}, "lattice_constants_A": {"r²SCAN+rVV10": [5.199, 5.075, 5.077], "r²SCAN": [5.224, 5.087, 5.088], "PBEsol": [5.181, 5.068, 5.069], "LDA": [5.114, 5.028, 5.03], "HSE06": [5.203, 5.077, 5.078]}, "share_of_Hf_and_Zr_with_eight_bonds_of_those_that_vacancies_allow": {"r²SCAN+rVV10": 1.0, "r²SCAN": 1.0, "PBEsol": 1.0, "LDA": 1.0, "HSE06": 1.0}, "what_explains_them_in_r²SCAN+rVV10": {"volume_per_cation_site_A3": 33.49, "density_g_per_cm3": 8.214, "by_element": {"Ce": {"coordination": 7.6, "bond_A": 2.289, "bader_charge_e": 2.42, "mean_born_charge_e": 5.35, "shift_against_O_pm_per_MV_per_cm": 1.78}, "Hf": {"coordination": 6.6, "bond_A": 2.141, "bader_charge_e": 2.74, "mean_born_charge_e": 5.34, "shift_against_O_pm_per_MV_per_cm": 3.14}, "Zr": {"coordination": 6.7, "bond_A": 2.156, "bader_charge_e": 2.7, "mean_born_charge_e": 5.42, "shift_against_O_pm_per_MV_per_cm": 2.83}, "O": {"coordination": 3.3, "bond_A": 2.153, "bader_charge_e": -1.35, "mean_born_charge_e": -2.69}}, "anions'_mean_tetragonal_shift_along_a_b_c_A": [0.26, 0.01, 0.02], "effective_polar_frequency_per_cm": 180, "ions'_part_of_the_permittivity_33": {"linear": 74.0, "between fields of ±1 MV/cm": 73.2}}}, "monoclinic (P2₁/c)": {"mean_static_permittivity": {"r²SCAN+rVV10": 19.0, "r²SCAN": 19.3, "PBEsol": 19.9, "LDA": 18.9, "HSE06": 18.5}, "static_permittivity's_principal_values": {"r²SCAN+rVV10": [15.7, 19.8, 21.6], "r²SCAN": [16.1, 20.1, 21.9], "PBEsol": [16.4, 20.6, 22.7], "LDA": [15.6, 19.6, 21.6], "HSE06": [15.7, 19.1, 20.8]}, "mean_optical_permittivity": {"r²SCAN+rVV10": 4.81, "r²SCAN": 4.77, "PBEsol": 5.21, "LDA": 5.22, "HSE06": 4.42}, "Hill_bulk_and_shear_moduli_GPa": {"r²SCAN+rVV10": [173, 96]}, "gap_eV": {"r²SCAN+rVV10": 2.49, "r²SCAN": 2.44, "PBEsol": 2.2, "LDA": 2.27, "HSE06": 4.21}, "lattice_constants_A": {"r²SCAN+rVV10": [5.284, 5.124, 5.221], "r²SCAN": [5.325, 5.149, 5.214], "PBEsol": [5.295, 5.127, 5.205], "LDA": [5.237, 5.082, 5.173], "HSE06": [5.327, 5.153, 5.194]}, "what_explains_them_in_r²SCAN+rVV10": {"angles_deg": [90.0, 90.0, 99.1], "volume_per_cation_site_A3": 34.89, "density_g_per_cm3": 7.884, "by_element": {"Ce": {"coordination": 6.7, "bond_A": 2.247, "bader_charge_e": 2.41, "mean_born_charge_e": 5.47, "shift_against_O_pm_per_MV_per_cm": 0.59}, "Hf": {"coordination": 6.7, "bond_A": 2.13, "bader_charge_e": 2.72, "mean_born_charge_e": 5.2, "shift_against_O_pm_per_MV_per_cm": 0.53}, "Zr": {"coordination": 6.7, "bond_A": 2.142, "bader_charge_e": 2.68, "mean_born_charge_e": 5.27, "shift_against_O_pm_per_MV_per_cm": 0.55}, "O": {"coordination": 3.4, "bond_A": 2.139, "bader_charge_e": -1.35, "mean_born_charge_e": -2.62}}, "effective_polar_frequency_per_cm": 344, "ions'_part_of_the_permittivity_33": {"linear": 14.9, "between fields of ±1 MV/cm": 14.9}}}}, "changes": {"from": "Hf0.5Zr0.5O2, stress-free", "the polar phase's mean static permittivity": {"r²SCAN+rVV10": 0.7, "r²SCAN": 0.8, "PBEsol": 0.8, "LDA": 0.8, "HSE06": 0.7, "methods_agree_on_the_sign": "yes"}, "the polar phase's e33, in C/m²": {"r²SCAN+rVV10": -0.07, "r²SCAN": -0.06, "PBEsol": -0.06, "LDA": -0.08, "HSE06": -0.04, "methods_agree_on_the_sign": "yes"}, "the polar phase's d33 with its plane clamped, in pm/V": {"r²SCAN+rVV10": -0.27, "r²SCAN": -0.2, "PBEsol": -0.23, "LDA": -0.27, "HSE06": -0.14, "methods_agree_on_the_sign": "yes"}, "the tetragonal phase's mean static permittivity": {"r²SCAN+rVV10": -1.0, "r²SCAN": -0.4, "PBEsol": -1.6, "LDA": -1.1, "HSE06": -0.1, "methods_agree_on_the_sign": "too close to tell"}, "the monoclinic phase's mean static permittivity": {"r²SCAN+rVV10": 0.5, "r²SCAN": 0.5, "PBEsol": 0.5, "LDA": 0.4, "HSE06": 0.4, "methods_agree_on_the_sign": "yes"}}, "r²SCAN+rVV10_structure_of_the_polar_phase": {"cell_A": [[10.522, 0.0, 0.0], [0.0, 10.108, 0.0], [0.0, 0.0, 10.155]], "fractional_positions": {"Ce": "0.9896 0.9980 0.9956", "Hf": "0.9838 0.9905 0.4999; 0.0163 0.7586 0.2502; 0.9827 0.4909 0.4997; 0.0163 0.2614 0.7476; 0.7340 0.7573 0.4993; 0.7325 0.2582 0.4995; 0.5162 0.7569 0.7497; 0.5159 0.7588 0.2493; 0.4841 0.4916 0.0002; 0.4840 0.4913 0.5001; 0.5157 0.2585 0.7503; 0.2669 0.9905 0.2510; 0.2364 0.7557 0.9997; 0.2340 0.7585 0.4992; 0.2356 0.2619 0.0021", "Zr": "0.0149 0.7545 0.7466; 0.9856 0.4911 0.0011; 0.0157 0.2609 0.2547; 0.7622 0.9916 0.7458; 0.7652 0.9900 0.2529; 0.7340 0.7585 0.0009; 0.7647 0.4906 0.7501; 0.7653 0.4924 0.2501; 0.7323 0.2610 0.0007; 0.4838 0.9917 0.0000; 0.4841 0.9901 0.5009; 0.5147 0.2584 0.2507; 0.2659 0.9896 0.7504; 0.2667 0.4908 0.7496; 0.2664 0.4932 0.2520; 0.2346 0.2571 0.5000", "O": "0.8635 0.8533 0.8698; 0.8831 0.8546 0.6221; 0.8678 0.8539 0.3762; 0.8787 0.8492 0.1287; 0.9345 0.5867 0.8174; 0.8174 0.5897 0.5682; 0.9352 0.5892 0.3193; 0.8155 0.5876 0.0665; 0.8670 0.3534 0.8741; 0.8829 0.3540 0.6235; 0.8650 0.3563 0.3765; 0.8838 0.3569 0.1263; 0.9273 0.0928 0.8033; 0.8133 0.0868 0.5605; 0.9358 0.0880 0.3180; 0.8109 0.0938 0.0741; 0.6144 0.8931 0.8736; 0.6324 0.8905 0.6234; 0.6160 0.8923 0.3751; 0.6322 0.8950 0.1252; 0.6829 0.6592 0.8183; 0.5678 0.6575 0.5702; 0.6846 0.6615 0.3192; 0.5663 0.6590 0.0711; 0.6148 0.3946 0.8749; 0.6329 0.3925 0.6248; 0.6159 0.3944 0.3760; 0.6318 0.3958 0.1250; 0.6806 0.1598 0.8198; 0.5663 0.1586 0.5717; 0.6827 0.1607 0.3207; 0.5635 0.1617 0.0690; 0.3674 0.8530 0.8746; 0.3833 0.8525 0.6245; 0.3659 0.8543 0.3743; 0.3851 0.8553 0.1249; 0.4347 0.5892 0.8206; 0.3171 0.5893 0.5678; 0.4358 0.5907 0.3205; 0.3184 0.5897 0.0694; 0.3669 0.3539 0.8744; 0.3850 0.3546 0.6243; 0.3667 0.3564 0.3750; 0.3835 0.3561 0.1239; 0.4312 0.0905 0.8184; 0.3159 0.0884 0.5701; 0.4336 0.0885 0.3198; 0.3134 0.0896 0.0706; 0.1222 0.8842 0.8696; 0.1332 0.8933 0.6222; 0.1162 0.8948 0.3748; 0.1410 0.8868 0.1290; 0.1838 0.6548 0.8213; 0.0681 0.6577 0.5678; 0.1839 0.6610 0.3204; 0.0660 0.6612 0.0691; 0.1177 0.3912 0.8757; 0.1325 0.3931 0.6256; 0.1164 0.3955 0.3774; 0.1355 0.3991 0.1263; 0.1759 0.1527 0.8286; 0.0661 0.1594 0.5697; 0.1848 0.1595 0.3205; 0.0691 0.1731 0.0761"}}, "notes_on_the_results": {"doubts": ["The methods disagree widely on the tetragonal phase's mean static permittivity: from 45.1 to 76.9."]}, "run_times": ["one phase's search with PET-MAD, and its r²SCAN+rVV10 relaxations in our DFT code, 3 runs (96 atoms): 197 to 215 s each on 4 vCPUs (AMD EPYC).", "one phase's search with PET-MAD, and its r²SCAN+rVV10 relaxations in our DFT code, 3 runs (96 atoms): 175 to 302 s each on 8 vCPUs (AMD EPYC).", "r²SCAN+rVV10 relaxations and responses to fields and strains, for 3 phases, in our DFT code (96 atoms): 4,964 s on 8 vCPUs (AMD EPYC).", "the phases relaxed again in r²SCAN, in our DFT code, with steps from PET-MAD (96 atoms): 212 s on 4 vCPUs (AMD EPYC).", "r²SCAN relaxations and responses to fields and strains, for 3 phases, in our DFT code (96 atoms): 3,038 s on 8 vCPUs (AMD EPYC).", "the phases relaxed again in PBEsol, in our DFT code, with steps from PET-MAD (96 atoms): 162 s on 4 vCPUs (AMD EPYC).", "PBEsol relaxations and responses to fields and strains, for 3 phases, in our DFT code (96 atoms): 2,179 s on 8 vCPUs (AMD EPYC).", "the phases relaxed again in LDA, in our DFT code, with steps from PET-MAD (96 atoms): 207 s on 4 vCPUs (AMD EPYC).", "LDA relaxations and responses to fields and strains, for 3 phases, in our DFT code (96 atoms): 1,948 s on 8 vCPUs (AMD EPYC).", "HSE06 relaxations and responses to fields and strains, for 3 phases, in our DFT code (96 atoms): 523 s on one H200."]}